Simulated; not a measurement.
{"fragment": "CH3", "formula": "CH3", "covered_by": "Cl*, 8 in the cell, or 7.8 a nm²", "face": "IrAl(110)", "about": "Part of a network of reactions for the thermal atomic layer deposition of IrAl on itself. The slab was cut from the crystal at rev-vdW-DF2's lattice (a = 3.006 Å), and is 6.5 Å thick, with its lowest 50% of atoms held and Al and Ir outermost. In rev-vdW-DF2 it had the lowest surface energy, by only 1 to 3%, of 8 endings of 5 low-index faces that aren't polar, each in its smallest cell, at chemical potentials midway between those of the film's equilibria with its two neighbouring solids. In rev-vdW-DF2's tests of this slab with Cl, CO and an adatom, a finer k-mesh than the energies' moved an energy of adsorption by up to 0.04 eV (2.2%), a wider cell (where the site was the same) by 0.02 eV (1.0%), and more held layers by 0.08 eV (4.1%), where the percentages are of those energies' mean size.", "method": "Plane-wave PAW DFT in our DFT code. rev-vdW-DF2 made the structures and vibrations, from starts that learned potentials proposed, and r²SCAN+rVV10, optB88-vdW and RPBE are single points on those structures. optB88-vdW is close kin to rev-vdW-DF2, so their agreement shows little. RPBE has no dispersion, so it binds large fragments too weakly, to the slab and to each other. A star marks what is adsorbed. Energies are electronic, with no zero-point energy unless they say so. PET-MAD ran with D3 dispersion. The slab is Al32Ir32, with its lowest 32 atoms held, in a cell of 1.02 nm² by 22.5 Å, with a dipole correction. Its k-mesh is 2×2 shifted for structures and 3×3 for energies, which are extrapolated from a Gaussian smearing of 0.2 eV. Each energy had a search for lower electronic states. rev-vdW-DF2's also tested for a magnet, and the other methods have spin only where it found one. In a bond or a structure the slab's atoms are marked (s) and the layer's (l), and z is from the slab's highest atom under the layer alone. Atoms count as bonded within 1.22 times the sum of their covalent radii plus 0.1 Å, and hollows of different stacking aren't told apart. Wavenumbers are with the slab held still, so by the reduced mass the stretch of a bond to one of its atoms is too low, by up to about half where that atom is much the lighter. The layer is held still too, so the stretch of a heavy atom's bond to one of its light atoms can be several times too low. The layer's copies are spectators, and whatever the equation names is added to them. Every structure has that same count, which stay whole on the slab but are arranged anew, and its energy is taken against the layer alone, as its own search arranged it, which needn't be the lowest way. What is added can squeeze the spectators into the rest of a small cell, which can cost more than on a wide face at this coverage. Only a metal atom that is added, bare or in a complex, may bond to spectators, and not if one of its ligands is their like. Any other bond to one counts as another species, and so as another step. Whether such a layer would form, or last at a process's temperature, isn't tested here.", "the_layer_alone_in_rev-vdW-DF2": {"copies_by_their_bonds": {"Cl to 2 Al and 1 Ir": 8}}, "known_errors": ["Against 9 binding energies of H, O and small molecules on Ru, Rh and Ir, derived from measurements, the mean absolute error was 0.33 eV (29% of the mean size) in rev-vdW-DF2, 0.49 (43%) in r²SCAN+rVV10, 0.33 (29%) in optB88-vdW and 0.29 (25%) in RPBE. In rev-vdW-DF2, all of them were too strong. RPBE's error is mostly that of NH₃ and two alkanes, which it binds too weakly or not at all. In rev-vdW-DF2, 7 differences between them of over 0.2 eV (0.61 on average) were 25% off, and 100% had the right sign. So rev-vdW-DF2 missed our pass mark (0.2 eV and 25%, with differences under 50% off and 85% right in sign). Trends between faces are barely tested. No measured case had a halogen, a precursor or a large ligand, or was on Mo or a compound.", "That check is of clean faces. Among spectators only two values were checked, water's binding among O on Ru and CO's barrier to burning among O on Rh (with 0.44 of a layer, against the measured 0.5), and the mean absolute error was 0.18 eV (20% of the mean size) in rev-vdW-DF2, 0.33 (37%) in r²SCAN+rVV10, 0.18 (21%) in optB88-vdW and 0.27 (30%) in RPBE. These are too few for a pass.", "A lower arrangement may exist. A fragment that is no step's reactant has seldom had such a start.", "Of 161 random states and tops on covered faces, a search twice as long from another seed found one lower by over 0.1 eV for 29 (18%), by 1.12 eV at most, and only a higher one for 25. It found one for 1 of the 2 that had none.", "In 14 random cases with no spin in the narrower cells, VASP's r²SCAN+rVV10 gave the saddles' heights over their two ends within 0.008 eV of this program's on average (1.0% of their mean size), and 0.04 eV at worst."], "search": "The learned potential PET-MAD relaxed 72 starts, and then 32 changes to the lowest. Some were set aside, as it bonded to a spectator (23 starts). Another learned potential relaxed the lowest again. DFT relaxed 5 of the proposed structures.", "reaction": "CH3(g) → CH3*", "its_energy_eV": {"covered": {"rev-vdW-DF2": -1.18, "r²SCAN+rVV10": -1.08, "optB88-vdW": -1.17, "RPBE": -0.41, "range": "0.77 eV, 80% of their mean size (0.10 eV without RPBE)", "signs": "agree"}, "clean": {"rev-vdW-DF2": -2.04, "r²SCAN+rVV10": -1.93, "optB88-vdW": -1.99, "RPBE": -1.58}}, "rise_from_the_clean_face_eV": {"rev-vdW-DF2": 0.86, "r²SCAN+rVV10": 0.85, "optB88-vdW": 0.82, "RPBE": 1.16, "range": "0.34 eV, 37% of their mean size (0.04 eV without RPBE)", "signs": "agree"}, "in_rev-vdW-DF2": {"bonded": "C to 1 Ir", "bonded_on_the_clean_face": "C to 1 Ir", "bonds_to_the_slab_Å": {"C1–Ir(s)": [2.17]}, "own_bonds_Å": {"C1–H2": 1.09, "C1–H3": 1.1, "C1–H4": 1.09}, "bader_charge_e": -0.13, "bader_charges_e": {"C1": -0.17, "H2": 0.03, "H3": 0.01, "H4": 0.01}, "work_function_eV": {"the_layer_alone": 5.58, "with_it": 5.98}, "wavenumbers_cm-1": "195 252 280 449 781 798 1228 1385 1393 2967 3040 3076", "to_the_nearest_spectators_Å": ["H2–Cl(l) 2.57", "H4–Cl(l) 2.90", "H3–Cl(l) 3.19"], "structure_Å": "C1 0.00 0.00 1.90; H2 0.67 0.75 2.33; H3 -1.01 0.16 2.30; H4 0.32 -1.00 2.22; Ir(s) -0.03 0.18 -0.27; Cl(l) 2.72 2.21 1.80; Cl(l) 0.98 -3.76 1.65; Cl(l) -4.12 -0.19 1.70"}, "run_times": ["a search for a fragment's layers with the learned potential PET-MAD (80 atoms): 2,032 s on 16 vCPUs (AMD EPYC).", "anneals by molecular dynamics, and relaxations with a learned potential, and not DFT (72 atoms): 93 s on one shared H100.", "relaxations with a learned potential, and not DFT, 2 runs (72 to 76 atoms): 1 to 2 s each on one shared H100.", "rev-vdW-DF2 relaxation of a slab in our DFT code, 9 runs (72 to 76 atoms): 48 to 129 s each on 16 vCPUs (AMD EPYC, Intel Xeon).", "rev-vdW-DF2 single point on a slab in our DFT code, with a search for lower electronic states, 3 runs (72 to 76 atoms): 19 to 248 s each on 16 vCPUs (AMD EPYC).", "a search for a fragment's poses with the learned potential PET-MAD (68 atoms): 53 s on 16 vCPUs (AMD EPYC).", "a search for a fragment's poses among spectators with the learned potential PET-MAD (76 atoms): 194 s on 16 vCPUs (Intel Xeon).", "r²SCAN+rVV10 single point on a slab in our DFT code, with a search for lower electronic states, 2 runs (72 to 76 atoms): 115 to 223 s each on 16 vCPUs (AMD EPYC, Intel Xeon).", "optB88-vdW single point on a slab in our DFT code, with a search for lower electronic states, 2 runs (72 to 76 atoms): 40 to 83 s each on 16 vCPUs (AMD EPYC, Intel Xeon).", "RPBE single point on a slab in our DFT code, with a search for lower electronic states, 2 runs (72 to 76 atoms): 35 s each on 16 vCPUs (AMD EPYC, Intel Xeon).", "rev-vdW-DF2 force constants of an adsorbate by finite differences in our DFT code (76 atoms): 201 s on 16 vCPUs (AMD EPYC)."]}